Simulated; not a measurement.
{"material": "amorphous SiO₂/largely crystalline HfO₂ with an oxide layer of 50% Cs and 50% Tl", "family": "dipole layers between amorphous silica and largely crystalline hafnia", "design": {"dopant": "Tl", "codopant": "Cs", "share": 50}, "added_cations_1e14_per_cm2": {"Cs": 3.63, "Tl": 3.63}, "method": "Learned potentials made this structure. NEP89 quenched the two films, and PET-MAD relaxed them, and then, with every mass set to 25 u, melted the middle of the stack at 5000 K, held it at 3200 K for 4.5 ps, cooled it to 1400 K in 9 ps and then to 100 K, and relaxed it. r²SCAN at 500 eV (PAW, Γ point, dipole correction) then relaxed it for up to 12 steps, towards 0.12 eV/Å. Atoms tagged 0 stayed where the potentials put them, and those tagged 2 moved as one body. The undoped stacks' and crystalline oxides' values were calculated beforehand in the DFT code, with the same PAW files. A threshold shift is the vacuum step of a blank, which is the same stack with a layer of HfO₂, less this stack's.", "check_against_measurements": "This method missed its check: for six elements, differences between mean shifts were 0.32 V off, where 0.25 was allowed and predicting no change gives 0.44. That supports a large change's direction, and not its size. The other quantities are unchecked. No measured shift was compared for Cs. No measured shift was compared for Tl.", "limits": "There is no silicon channel, gate metal or fixed charge, and the layer was put at the interface by hand. The potentials have no explicit long-range electrostatics. PET-MAD's energies favour large dipoles more than r²SCAN's do, so it probably exaggerates differences between layers. The slab's free faces can set its gap. The melt's height is fixed by an assumed volume for each oxide, which the added thickness mostly repeats.", "note": "This is one small glass. Its step scatters from glass to glass by 0.6 to 1.2 V, depending on the layer, so only the mean of many is a prediction. A state's shares are as the DFT code divides it among the atoms, and another division would give other shares.", "zero_of_the_shifts": "The blank only adds HfO₂ to HfO₂, which should shift nothing, yet its vacuum step lies 0.26 ± 0.05 V from that of the stack with no layer, for an unknown cause. So the zero of these shifts is unsure by about that much, and those from the blank were mostly more negative than the measured ones.", "threshold_shift_of_all_cells_V": {"mean": -1.722, "standard_error": 0.103, "cells": 122, "mean_from_the_stack_with_no_layer": -1.457}, "r2SCAN": {"vacuum_step_hafnia_less_silica_eV": 1.566, "slab_gap_eV": 2.136, "highest_filled_state_shares": {"O": 0.65, "Si": 0.0, "Hf": 0.05, "Tl": 0.28, "Cs": 0.02}, "lowest_empty_state_shares": {"O": 0.43, "Si": 0.06, "Hf": 0.0, "Tl": 0.51, "Cs": 0.0}, "threshold_shift_V": -3.151, "largest_force_left_eV_per_angstrom": 0.218, "dopants": {"Cs": {"effective_coordination_number": 4.73, "oxygen_bond_angstrom": 3.128, "share_of_its_oxygens_on_Si": 0.42, "share_of_its_oxygens_on_Hf": 0.58}, "Tl": {"effective_coordination_number": 3.12, "oxygen_bond_angstrom": 2.555, "share_of_its_oxygens_on_Si": 0.47, "share_of_its_oxygens_on_Hf": 0.53}}, "Si_O_Si_bridges": 48, "oxygens_on_one_Si": 1, "O_O_bonds": 0}, "structure_from_the_learned_potentials": {"cell_angstrom": [10.5, 10.5, 30.0], "elements": "O O Si O O O O Si O O O Si O O O Si O Si Si O O O O O O O Si O Si Si O O O Si O O Si O Si O Si O O O O Si O O Si O Si O O O O Si O O Si O O Si Si O O Si Si O Si Si O O O Hf O Hf O Hf Hf Hf Hf Hf O O O O O Hf O O O O O O O Hf O Hf O Hf O Hf O O Hf O Hf O Hf O O O Hf O O O O Hf O O O O O Hf O Hf Hf O O O Hf O Hf O O O O Hf O Hf O O O O Tl Tl O Cs O Tl Cs Cs Cs O O Tl", "tags": "011101100111100111110100110110010101000001100110000011000111101100001101111222121222221211121211222122211122121111222122121211211211111122222121111111111111", "positions_angstrom": [[8.967, 6.445, 8.349], [9.158, 1.598, 10.531], [1.245, 3.197, 12.041], [5.01, 6.783, 9.898], [9.405, 0.626, 8.235], [8.555, 5.902, 12.676], [9.243, 4.871, 10.438], [9.169, 3.607, 6.48], [5.308, 5.463, 5.521], [5.064, 3.808, 13.68], [7.947, 8.453, 12.89], [7.619, 7.1, 12.051], [3.871, 7.994, 11.923], [7.286, 8.563, 8.113], [1.901, 3.538, 7.762], [0.802, 0.145, 11.956], [8.367, 9.814, 10.72], [2.036, 4.3, 9.16], [9.519, 0.052, 9.746], [2.965, 9.424, 9.895], [4.008, 9.13, 7.602], [3.605, 4.701, 9.258], [6.119, 5.39, 7.954], [0.86, 5.498, 9.022], [4.633, 0.083, 11.603], [7.855, 0.767, 12.754], [3.455, 10.267, 8.597], [7.988, 3.319, 12.182], [3.468, 9.487, 11.448], [6.698, 5.622, 6.402], [3.082, 10.198, 5.44], [0.542, 10.465, 10.381], [2.336, 0.606, 7.773], [8.525, 9.857, 12.337], [7.866, 4.524, 6.055], [0.9, 1.675, 12.398], [9.377, 0.523, 6.608], [7.292, 7.122, 6.046], [1.704, 3.716, 6.159], [3.676, 7.601, 5.306], [1.979, 0.696, 6.178], [2.171, 9.859, 12.349], [6.1, 6.684, 12.318], [3.804, 6.419, 7.486], [4.608, 0.813, 9.12], [4.087, 3.811, 12.489], [6.54, 1.715, 10.624], [8.884, 2.026, 6.156], [8.414, 7.812, 9.023], [9.402, 3.874, 8.065], [4.685, 5.792, 8.677], [0.396, 0.261, 6.031], [1.548, 3.465, 10.457], [2.492, 3.627, 12.941], [2.661, 4.949, 5.596], [9.754, 5.168, 8.97], [0.123, 4.007, 5.798], [0.006, 4.138, 12.557], [7.889, 1.841, 11.492], [3.892, 5.353, 11.825], [7.869, 7.283, 10.47], [7.172, 8.71, 6.479], [9.033, 4.506, 11.978], [4.232, 2.689, 11.241], [8.358, 9.813, 6.11], [4.127, 9.036, 5.985], [3.829, 6.07, 5.903], [2.122, 2.226, 5.602], [4.724, 6.673, 11.497], [4.98, 1.379, 10.644], [5.762, 9.239, 5.813], [9.724, 8.776, 9.068], [0.055, 1.334, 20.006], [7.216, 3.083, 19.368], [7.04, 2.117, 17.632], [3.9, 9.357, 23.159], [0.399, 5.476, 24.639], [2.148, 1.52, 24.262], [3.702, 8.49, 19.038], [7.396, 4.113, 23.169], [5.561, 5.894, 20.477], [2.149, 6.772, 24.267], [9.139, 5.523, 22.688], [7.401, 7.921, 24.694], [9.136, 0.272, 22.676], [0.398, 7.918, 24.69], [3.943, 9.886, 20.819], [0.398, 4.11, 23.164], [7.37, 9.434, 21.079], [2.043, 9.772, 18.895], [4.176, 9.562, 17.345], [5.651, 8.242, 22.878], [7.294, 4.358, 21.078], [2.147, 5.522, 22.684], [0.371, 9.54, 21.125], [5.395, 0.756, 17.324], [7.396, 2.668, 24.692], [7.398, 9.359, 23.159], [9.145, 2.996, 22.876], [9.222, 5.482, 20.581], [9.147, 8.242, 22.875], [0.397, 9.358, 23.161], [7.393, 0.226, 24.634], [6.287, 0.142, 15.756], [7.32, 8.239, 18.742], [0.671, 2.651, 17.311], [9.144, 1.522, 24.262], [5.646, 2.996, 22.878], [1.893, 0.288, 20.505], [5.65, 5.525, 22.686], [5.303, 2.01, 19.8], [2.522, 7.015, 18.633], [0.583, 3.094, 19.159], [4.045, 2.316, 17.345], [3.9, 0.223, 24.632], [2.15, 2.993, 22.873], [0.398, 2.666, 24.685], [9.155, 10.468, 20.49], [5.645, 0.273, 22.674], [3.899, 7.917, 24.69], [7.666, 6.698, 20.065], [2.148, 8.243, 22.875], [5.662, 4.506, 18.928], [5.65, 6.772, 24.272], [5.455, 7.384, 19.0], [3.882, 3.305, 19.138], [5.646, 1.519, 24.262], [9.101, 4.002, 19.108], [3.953, 4.444, 20.943], [0.39, 0.225, 24.632], [5.882, 0.31, 20.622], [2.437, 2.097, 19.857], [2.121, 5.923, 20.361], [7.691, 1.463, 20.476], [0.231, 6.663, 20.145], [8.946, 9.492, 18.816], [7.395, 5.476, 24.65], [9.147, 6.773, 24.271], [3.895, 2.665, 24.692], [3.898, 4.109, 23.166], [2.145, 0.27, 22.679], [0.451, 4.267, 21.05], [3.898, 5.475, 24.641], [3.811, 7.018, 20.829], [1.876, 0.71, 16.641], [5.595, 8.336, 15.589], [2.167, 4.47, 18.889], [0.204, 7.847, 17.282], [6.177, 10.025, 18.816], [8.606, 0.639, 16.338], [0.977, 7.028, 12.205], [2.578, 4.511, 15.886], [6.877, 4.676, 15.817], [10.112, 9.872, 12.764], [7.569, 7.668, 16.954], [0.931, 7.968, 7.471]]}, "structure_after_r2SCAN": {"cell_angstrom": [10.5, 10.5, 30.0], "elements": "O O Si O O O O Si O O O Si O O O Si O Si Si O O O O O O O Si O Si Si O O O Si O O Si O Si O Si O O O O Si O O Si O Si O O O O Si O O Si O O Si Si O O Si Si O Si Si O O O Hf O Hf O Hf Hf Hf Hf Hf O O O O O Hf O O O O O O O Hf O Hf O Hf O Hf O O Hf O Hf O Hf O O O Hf O O O O Hf O O O O O Hf O Hf Hf O O O Hf O Hf O O O O Hf O Hf O O O O Tl Tl O Cs O Tl Cs Cs Cs O O Tl", "tags": "011101100111100111110100110110010101000001100110000011000111101100001101111222121222221211121211222122211122121111222122121211211211111122222121111111111111", "positions_angstrom": [[8.967, 6.445, 8.349], [9.115, 1.628, 10.515], [1.286, 3.212, 12.053], [5.021, 6.746, 9.912], [9.405, 0.626, 8.235], [8.628, 5.956, 12.645], [9.237, 4.843, 10.421], [9.169, 3.607, 6.48], [5.308, 5.463, 5.521], [5.167, 3.251, 13.573], [7.976, 8.491, 12.912], [7.672, 7.146, 12.068], [3.786, 7.851, 11.882], [7.286, 8.563, 8.113], [1.901, 3.538, 7.762], [0.838, 0.132, 11.957], [8.399, 9.838, 10.756], [2.03, 4.298, 9.176], [9.512, 0.094, 9.772], [2.951, 9.39, 9.862], [4.008, 9.13, 7.602], [3.597, 4.707, 9.248], [6.119, 5.39, 7.954], [0.86, 5.498, 9.022], [4.669, -0.076, 11.549], [7.895, 0.798, 12.79], [3.455, 10.267, 8.597], [8.028, 3.362, 12.182], [3.455, 9.369, 11.425], [6.698, 5.622, 6.402], [3.082, 10.198, 5.44], [0.547, 10.514, 10.373], [2.336, 0.606, 7.773], [8.566, 9.884, 12.377], [7.866, 4.524, 6.055], [0.968, 1.672, 12.396], [9.377, 0.523, 6.608], [7.292, 7.122, 6.046], [1.704, 3.716, 6.159], [3.676, 7.601, 5.306], [1.979, 0.696, 6.178], [2.188, 9.81, 12.33], [6.142, 6.767, 12.32], [3.804, 6.419, 7.486], [4.608, 0.813, 9.12], [4.139, 3.614, 12.492], [6.508, 1.707, 10.709], [8.884, 2.026, 6.156], [8.414, 7.812, 9.023], [9.402, 3.874, 8.065], [4.685, 5.792, 8.677], [0.396, 0.261, 6.031], [1.542, 3.453, 10.452], [2.536, 3.636, 12.95], [2.661, 4.949, 5.596], [9.754, 5.168, 8.97], [0.123, 4.007, 5.798], [0.049, 4.147, 12.564], [7.884, 1.877, 11.538], [4.146, 5.17, 11.859], [7.872, 7.314, 10.468], [7.172, 8.71, 6.479], [9.087, 4.549, 11.985], [4.093, 2.54, 11.184], [8.358, 9.813, 6.11], [4.127, 9.036, 5.985], [3.829, 6.07, 5.903], [2.122, 2.226, 5.602], [4.77, 6.589, 11.526], [4.968, 1.288, 10.674], [5.762, 9.239, 5.813], [9.701, 8.799, 9.057], [-0.694, -0.74, 20.119], [6.447, 1.0, 19.502], [6.294, 0.003, 17.767], [3.14, 7.271, 23.267], [-0.361, 3.39, 24.747], [1.388, -0.565, 24.37], [2.971, 6.432, 19.145], [6.636, 2.027, 23.277], [4.802, 3.81, 20.596], [1.389, 4.687, 24.375], [8.379, 3.437, 22.795], [6.641, 5.835, 24.802], [8.376, -1.813, 22.784], [-0.362, 5.833, 24.797], [3.171, 7.796, 20.916], [-0.362, 2.024, 23.272], [6.604, 7.351, 21.153], [1.317, 7.754, 18.967], [3.428, 7.463, 17.372], [4.891, 6.157, 22.986], [6.527, 2.301, 21.168], [1.387, 3.436, 22.791], [-0.389, 7.467, 21.214], [4.607, -1.293, 17.411], [6.636, 0.582, 24.799], [6.638, 7.273, 23.267], [8.385, 0.911, 22.983], [8.46, 3.405, 20.704], [8.387, 6.157, 22.983], [-0.363, 7.272, 23.268], [6.633, -1.86, 24.741], [5.441, -1.804, 15.771], [6.547, 6.226, 18.901], [-0.116, 0.594, 17.444], [8.384, -0.564, 24.369], [4.886, 0.91, 22.985], [1.14, -1.788, 20.632], [4.89, 3.439, 22.793], [4.525, -0.072, 19.888], [1.776, 4.967, 18.752], [-0.18, 1.025, 19.321], [3.224, 0.238, 17.43], [3.14, -1.863, 24.74], [1.39, 0.908, 22.98], [-0.362, 0.58, 24.792], [8.401, 8.422, 20.628], [4.885, -1.812, 22.781], [3.139, 5.832, 24.797], [6.958, 4.631, 20.12], [1.388, 6.157, 22.983], [4.898, 2.425, 19.035], [4.89, 4.686, 24.38], [4.714, 5.309, 19.125], [3.112, 1.236, 19.26], [4.886, -0.567, 24.37], [8.336, 1.909, 19.231], [3.19, 2.373, 21.034], [-0.37, -1.86, 24.74], [5.115, -1.756, 20.745], [1.677, 0.031, 19.989], [1.372, 3.845, 20.494], [6.909, -0.604, 20.612], [-0.52, 4.579, 20.26], [8.152, 7.518, 18.902], [6.635, 3.39, 24.757], [8.387, 4.688, 24.379], [3.135, 0.58, 24.799], [3.138, 2.024, 23.274], [1.385, -1.815, 22.787], [-0.303, 2.188, 21.142], [3.138, 3.39, 24.749], [3.059, 4.941, 20.942], [1.088, -1.308, 16.868], [4.94, 6.369, 15.644], [1.406, 2.4, 18.993], [-0.561, 5.796, 17.57], [5.353, 7.961, 18.92], [7.836, -1.449, 16.537], [1.659, 7.02, 13.991], [1.674, 2.461, 16.065], [6.401, 2.858, 16.161], [10.149, 9.904, 12.786], [6.773, 5.736, 17.066], [1.0, 8.001, 7.711]]}, "run_times": ["melt and quench of 2 cells with the learned potential PET-MAD, 64 runs (156 atoms): 1,880 to 4,487 s each on 4 vCPUs (AMD EPYC, Intel Xeon).", "r²SCAN relaxation, 124 runs (156 atoms): 123 to 1,184 s each on 16 vCPUs (AMD EPYC, Intel Xeon).", "HSE06 single point, 4 runs (156 atoms): 455 to 1,571 s each on 16 vCPUs (AMD EPYC, Intel Xeon)."]}